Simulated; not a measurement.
{"formula": "La2Pt6SiB", "space_group": "I4mm", "property": "plasma frequency and Fermi velocity", "method": {"name": "r²SCAN", "program": "The DFT code and BoltzTraP2 26.3.1", "known_error": "In our tests on 28 metals, its plasma frequencies missed the measured ones by 13% in the median and were mostly too high, most of all in the magnets Fe and FeSn, at 1.7 and 2.6 times the measured."}, "notes": ["BoltzTraP2 interpolated the bands from 114 irreducible k-points. The sums over the Fermi surface are at 300 K, without spin–orbit coupling. The plasma frequency is Drude's, unscreened. All electrons are taken to have one mean free path λ, which isn't calculated. Correlations that make electrons heavier are left out."], "values": {"plasma_frequency_eV": 3.72, "rms_fermi_velocity_1e5_m_per_s": 4.46, "resistivity_times_mean_free_path_1e-16_ohm_m2": 18.4, "lowest_plasma_frequency_eV": 3.06, "highest_plasma_frequency_eV": 4.77, "resistivity_times_mean_free_path_along_best_axis_1e-16_ohm_m2": 11.8, "resistivity_times_mean_free_path_along_worst_axis_1e-16_ohm_m2": 25.3}, "structure": {"cell": {"a": 5.798, "c": 10.621}, "sites": [["La", "4b", 0, 0.5, 0], ["Pt", "2a", 0, 0, 0.0571], ["Pt", "2a", 0, 0, 0.5672], ["Pt", "8c", 0.2407, 0.2407, 0.7531], ["Si", "2a", 0, 0, 0.3508], ["B", "2a", 0, 0, 0.8573]], "relaxed_in": "r²SCAN", "starting_structure": "a calculated one from the Alexandria database"}, "ground_state": {"method": "r²SCAN", "program": "dft", "energy_above_hull_meV_per_atom": 20, "magnetic_order": "none"}, "notes_on_the_results": {"notes": ["The plasma frequency is 3.06 eV in the ab plane and 4.77 along c, with a root mean square of 3.72. On their own k-mesh, these sums have 0.48 states per eV and atom at the Fermi level.", "The resistivity times λ is 25.3 × 10⁻¹⁶ Ω m² in the ab plane and 11.8 along c, with a harmonic mean of 18.4."]}, "run_times": {"this_property": ["r²SCAN single point with band energies (10 atoms, 245 k-points, bands at 50 k-points): 19 s on 4 vCPUs (AMD EPYC).", "r²SCAN single point with band energies, 2 runs (10 atoms, 245 k-points): 11 s (bands at 114 k-points) and 31 s (bands at 320 k-points) on 16 vCPUs (AMD EPYC).", "BoltzTraP2, band interpolation and Boltzmann transport, 2 runs (10 atoms, 5 bands): 7 s (50 irreducible k-points) and 8 s (114 irreducible k-points) on 4 vCPUs (Intel Xeon).", "Together these used 13 vCPU-minutes."]}}